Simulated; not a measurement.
{"formula": "SnSb2F8", "space_group": "C2/m", "property": "Mössbauer parameters", "of": {"nucleus": "119Sn"}, "method": {"name": "r²SCAN+rVV10", "program": "dft", "known_error": "In our tests its isomer shifts missed 27 measured ones by 0.12 mm/s on average, and its splittings were typically a quarter off, and too large for tin(II)."}, "notes": ["The parameters are for atoms at rest. Velocities are for the γ ray of 23.87 keV. The splitting has the sign of eQVzz, for the excited level's tabulated quadrupole moment Q of −132 mb (Stone, IAEA, INDC(NDS)-0833, 2021).", "The isomer shift is against CaSnO₃ or SnO₂, from the density at the nucleus by a straight line that is fitted to the measured shifts of 27 sites. How well it ranks similar crystals hasn't been tested.", "Spin–orbit coupling is left out, which can move the gradients at and beside Sn and Sb. In our tests it moved some heavy elements' by next to nothing, and Bi's in Bi₂Se₃ by over half.", "The remaining notes are on the crystal's structure and ground state.", "The gap of a halide in r²SCAN+rVV10 is typically 25 to 35% too narrow, by our tests."], "values": {"sites": {"Sn": {"isomer_shift_mm_per_s": 4.56, "quadrupole_splitting_mm_per_s": 1.13, "Vzz_1e21_V_per_m2": -12.5, "asymmetry": 0.77, "Vzz_axis": "at 12° to its shortest bond (to F)"}}}, "structure": {"cell": {"a": 10.718, "b": 7.467, "c": 4.637, "beta": 103.31}, "sites": [["Sn", "2a", 0, 0, 0], ["Sb", "4i", 0.3069, 0, 0.5377], ["F", "4i", 0.1239, 0, 0.657], ["F", "4i", 0.4077, 0, 0.222], ["F", "8j", 0.1968, 0.1746, 0.2509]], "relaxed_in": "r²SCAN+rVV10", "starting_structure": "a calculated one from the Alexandria database"}, "ground_state": {"method": "r²SCAN+rVV10", "program": "dft", "energy_above_hull_meV_per_atom": 120, "magnetic_order": "none"}, "notes_on_the_results": {"notes": ["By Löwdin's projections, Sn's valence shell holds 1.95 s and 0.84 p electrons, of which the p orbital along the axis of Vzz holds 0.33 electrons, and the two across it 0.25 each on average. These counts move charge from anions to cations, so they compare only between sites with like neighbours, and to about 0.03 electron. In our tests an imbalance of under 0.2 electron followed the gradient poorly. In a few test crystals an s electron was worth about +3.6 mm/s of shift, and a p electron −0.4."]}, "run_times": {"this_property": ["r²SCAN+rVV10 single point with electric field gradients (11 atoms, 200 k-points): 6 s on 16 vCPUs (AMD EPYC).", "r²SCAN+rVV10 single point (11 atoms, 200 k-points): 8 s on 16 vCPUs (AMD EPYC).", "Together these used 3.7 vCPU-minutes."]}}